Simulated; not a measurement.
{"formula": "Ru2GaB2", "space_group": "I4/mmm", "property": "orbital make-up of the electronic states", "method": {"name": "r²SCAN, with Löwdin's projections of the states", "program": "our DFT code", "known_error": "In our tests on 61 crystals, our DFT code and VASP agreed within 0.05 eV on a centre and 1 point on a share nine times in ten, but another choice of orbitals often changes a share by 10 to 60% of itself, and typically moves a centre by 0.1 eV, or by 0.3 for an early metal's d and 0.7 for a metal's p."}, "notes": ["Our DFT code projects the states on free atoms' orbitals, made orthogonal by Löwdin's method, and our own script averages over energy, so counts and shares are approximate.", "A shell's centre is the mean energy of the middle 80% of its filled states, over all its element's atoms, and its marks are the means around their 10% and 90% points. Its count includes its share of the bonds, so a formally empty shell has one too.", "Energies are from the Fermi level, and states are counted down to −12 eV, or −17 for Ga 4s, Ga 4p and B 2p. A shell may have gaps between its marks, so its centre is a mean and needn't be a level. Weight in a distant band can pull a mark far out, and the centre too.", "Densities of states are of both spins, and are converged to about 5%, except beside narrow peaks and in dips. Those at the Fermi level are averaged over about 0.1 eV, so beside a steep edge they take in its tail.", "The rest of the states lies in shells that aren't named, such as most elements' outer s, or in no orbital, as between the atoms. Most metals' empty p shells aren't projected on, so their neighbours' counts and shares take in part of that weight."], "structure": {"cell": {"a": 2.907, "c": 12.76}, "sites": [["Ru", "4e", 0, 0, 0.3768], ["Ga", "2a", 0, 0, 0], ["B", "4d", 0, 0.5, 0.25]], "relaxed_in": "r²SCAN", "starting_structure": "a calculated one from the Alexandria database"}, "values": {"filled_shells": {"Ru 4d": {"electrons_per_atom": 7.3, "centre_eV": -2.68, "lower_mark_eV": -6.0, "upper_mark_eV": -0.6}, "Ga 4s": {"electrons_per_atom": 1.0, "centre_eV": -7.18, "lower_mark_eV": -9.3, "upper_mark_eV": -2.8}, "Ga 4p": {"electrons_per_atom": 2.1, "centre_eV": -3.64, "lower_mark_eV": -7.9, "upper_mark_eV": -1.0}, "B 2p": {"electrons_per_atom": 2.2, "centre_eV": -4.37, "lower_mark_eV": -9.3, "upper_mark_eV": -1.1}}, "states_at_the_fermi_level_per_eV_per_atom": 0.38, "mean_states_per_eV_per_atom_in_ranges_from_the_fermi_level": {"−1.5 to 0 eV": 0.7, "−0.3 to 0 eV": 0.55, "0 to 0.3 eV": 0.28, "0 to 1.5 eV": 0.13}, "shares_at_the_fermi_level_percent": {"Ru 4d": 77, "B 2p": 12, "Ga 4p": 5, "Ga 4s": 1, "the rest": 5}, "states_at_the_fermi_level_per_eV_per_atom_of_its_element": {"Ru 4d": 0.74, "Ga 4s": 0.011, "Ga 4p": 0.1, "B 2p": 0.11}}, "ground_state": {"method": "r²SCAN", "program": "our DFT code", "energy_above_hull_meV_per_atom": 70, "magnetic_order": "none"}, "notes_on_the_results": {"notes": ["Within 1.5 eV of the Fermi level the density of states, per eV and atom and averaged over about 0.1 eV, is highest (0.83) at −1.40 eV. Within 1.5 eV of the Fermi level it is lowest (0.066) at +1.30 eV."]}, "run_times": {"this_property": ["Our DFT code, r²SCAN single point with density of states (5 atoms, 12×12×12 k-mesh, 23×23×23 k-mesh for the density of states): 13 s on 16 vCPUs (AMD EPYC)."]}}